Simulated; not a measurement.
{"formula": "Lu3Pd2Ga9", "space_group": "Immm", "property": "electric field gradients and quadrupole couplings", "method": {"name": "r²SCAN", "program": "our DFT code", "known_error": "In our tests on 74 crystals, 83 quadrupole couplings of various elements lay typically 10% from the measured ones, and within 25% four times in five, though small ones can be far off."}, "notes": ["The gradients are for atoms at rest. Vzz is the tensor's principal value of largest size. A coupling is the size of eQVzz/h, for the isotope's tabulated quadrupole moment Q (Stone, IAEA, INDC(NDS)-0833, 2021). A site's number counts its element's sites in the structure's order.", "Spin–orbit coupling is left out, which can move the gradients at and beside Lu. In our tests it moved some heavy elements' by next to nothing, and Bi's in Bi₂Se₃ by over half.", "The gradient at Pd is what is left of large parts that cancel. In our repeats of gradients over 0.3 × 10²¹ V/m² that passed our other checks, our DFT code's and VASP's sizes differed by over a quarter at 3 of 36 sites of Pd and 12 of 55 of Pt."], "caution": "Some of these results are doubtful; see the notes after them.", "values": {"sites": {"Lu1": {"Vzz_1e21_V_per_m2": -8.16, "asymmetry": 0.64, "isotope": "175Lu", "quadrupole_coupling_size_MHz": 689, "highest_NQR_line_MHz": 141}, "Lu2": {"Vzz_1e21_V_per_m2": -8.43, "asymmetry": 0.49, "isotope": "175Lu", "quadrupole_coupling_size_MHz": 712, "highest_NQR_line_MHz": 149}, "Pd": {"Vzz_1e21_V_per_m2": 2.0, "asymmetry": 0.35, "isotope": "105Pd", "quadrupole_coupling_size_MHz": 31.9, "highest_NQR_line_MHz": 9.34}, "Ga1": {"Vzz_1e21_V_per_m2": -2.26, "asymmetry": 0.62, "Vzz_axis": "along a", "isotope": "69Ga", "quadrupole_coupling_size_MHz": 9.34, "highest_NQR_line_MHz": 4.96}, "Ga2": {"Vzz_1e21_V_per_m2": 4.67, "asymmetry": 0.56, "Vzz_axis": "at 78° to its shortest bond (to Ga)", "isotope": "69Ga", "quadrupole_coupling_size_MHz": 19.3, "highest_NQR_line_MHz": 10.2}, "Ga3": {"Vzz_1e21_V_per_m2": 2.6, "asymmetry": 0.1, "Vzz_axis": "at 40° to its shortest bond (to Ga)", "isotope": "69Ga", "quadrupole_coupling_size_MHz": 10.8, "highest_NQR_line_MHz": 5.39}}}, "structure": {"cell": {"a": 4.21, "b": 9.376, "c": 12.306}, "sites": [["Lu", "2a", 0, 0, 0], ["Lu", "4i", 0, 0, 0.3002], ["Pd", "4h", 0, 0.1838, 0.5], ["Ga", "2d", 0.5, 0, 0.5], ["Ga", "8l", 0, 0.2825, 0.1386], ["Ga", "8l", 0, 0.368, 0.3449]], "relaxed_in": "r²SCAN", "starting_structure": "a calculated one from the Materials Project"}, "ground_state": {"method": "r²SCAN", "program": "our DFT code", "energy_above_hull_meV_per_atom": 0, "magnetic_order": "none"}, "notes_on_the_results": {"notes": ["At Ga1, a coarser mesh of k-points changes the gradient by 6%.", "By Löwdin's projections, Ga1's p orbital along the axis of Vzz holds 0.87 electrons, and the two across it 0.73 each on average; Ga2's p orbital along the axis of Vzz holds 0.67 electrons, and the two across it 0.79 each on average; Ga3's p orbital along the axis of Vzz holds 0.73 electrons, and the two across it 0.80 each on average. These counts move charge from anions to cations, so they compare only between sites with like neighbours, and to about 0.03 electron. In our tests an imbalance of under 0.2 electron followed the gradient poorly.", "At Lu1, Lu2 and Pd, a coarser mesh of k-points may change the gradient by up to a quarter, or by 0.04 × 10²¹ V/m² where it is small."]}, "run_times": {"this_property": ["Our DFT code, r²SCAN single point with electric field gradients, 2 runs (14 atoms): 18 s (400 k-points) and 29 s (864 k-points) on 16 vCPUs (AMD EPYC).", "Our DFT code, r²SCAN single point (14 atoms, 400 k-points): 35 s on 16 vCPUs (AMD EPYC).", "Together these used 22 vCPU-minutes."]}}